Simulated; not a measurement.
{"formula": "BaCo(AsO4)2", "space_group": "R-3", "property": "band gap", "method": {"name": "HSE06, without phonons or spin–orbit coupling", "program": "dft", "known_error": "In our tests on 44 magnetic insulators of 3d metals, HSE06 missed the measured gap, mostly an edge of absorption, by 0.7 eV on average, and was usually too wide."}, "notes": ["Whether the gap is direct is judged in the zone of the magnetic cell, which is twice as large as the crystal's primitive cell and folds its bands.", "Excitations within a partly filled d shell can absorb light far below this gap.", "The remaining notes are on the crystal's structure and ground state.", "r²SCAN+U can choose the wrong magnetic order, or give one to a crystal that really has none."], "structure": {"cell": {"a": 4.839, "c": 23.159}, "sites": [["Ba", "3a", 0, 0, 0], ["Co", "3b", 0, 0, 0.5], ["As", "6c", 0, 0, 0.2324], ["O", "6c", 0, 0, 0.3046], ["O", "18f", 0.0044, 0.3143, 0.4529]], "relaxed_in": "r²SCAN+U (U = 2.3 eV on Co)", "starting_structure": "a calculated one from the Alexandria database"}, "values": {"band_gap_eV": 2.77, "gap_type": "indirect, but nearly direct", "least_direct_gap_eV": 2.79, "sizes_of_the_largest_moments_within_atomic_spheres_μB": {"Co": 0.98}}, "ground_state": {"method": "r²SCAN+U", "program": "dft", "energy_above_hull_meV_per_atom": 89, "band_gap_eV": 1.56, "magnetic_order": "antiferromagnetic"}, "run_times": {"this_property": ["HSE06 single point with band energies (24 atoms, 30 k-points, bands at 7 k-points, spin-polarised): 2.4 min on 16 vCPUs (AMD EPYC)."]}}